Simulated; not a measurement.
{"formula": "YMg2PaS6", "space_group": "R3", "property": "spin–orbit splittings at the band edges", "method": {"name": "r²SCAN with spin–orbit coupling", "program": "dft", "known_error": "In our tests on 11 semiconductors with no atom heavier than tellurium, r²SCAN's split-off energies were typically 5% under the measured ones (in Carrier and Wei, arXiv:cond-mat/0403409), while its gaps are usually too narrow, and its spin splittings have had only one test against measurement (Sakano et al., arXiv:1205.3005)."}, "notes": ["The bands, and so the gap, were made self-consistent with spin–orbit coupling, with no atom moved.", "Coordinates of k are in the reciprocal axes of the conventional cell.", "The remaining notes are on the crystal's structure and ground state.", "Few compounds of Pa have been made, so a missing competing phase is likelier than usual.", "The gap in r²SCAN is typically 20 to 30% too narrow, by our tests.", "With spin–orbit coupling a gap in r²SCAN is usually too narrow, so it needn't be nearer the real one than the gap without."], "values": {"r²SCAN_gap_without_the_coupling_eV": 2.16, "r²SCAN_gap_with_the_coupling_eV": 1.96, "valence_top_at": "near k = (0.52, −0.25, 0.3)", "conduction_bottom_at": "near k = (0.4, 0, 1)", "valence_spin_splitting_meV": 56, "conduction_spin_splitting_meV": 32}, "structure": {"cell": {"a": 6.638, "c": 18.111}, "sites": [["Y", "3a", 0, 0, 0], ["Mg", "3a", 0, 0, 0.1952], ["Mg", "3a", 0, 0, 0.6998], ["Pa", "3a", 0, 0, 0.5052], ["S", "9b", 0.0237, 0.673, 0.7671], ["S", "9b", 0.0393, 0.3523, 0.2662]], "relaxed_in": "r²SCAN", "starting_structure": "a calculated one from the Alexandria database"}, "ground_state": {"method": "r²SCAN", "program": "dft", "energy_above_hull_meV_per_atom": 39, "magnetic_order": "none"}, "notes_on_the_results": {"notes": ["Without the coupling, the conduction edge at the zone-boundary point k = (0.5, 0, 0.5) has three levels within 233 meV. With it, the second pair of levels there lies 267 meV higher than the first, and the third 370 meV higher. The closest fit to one threefold level has a split-off energy of 243 meV. That doesn't count as a value, since they may be unrelated f levels of Pa.", "Without the coupling, the valence edge isn't a threefold level that lies clear of the other bands, so it gets no split-off energy.", "Spins at the valence edge: the band's two branches lie 56 meV apart. The edge is a valley away from the k-points at which time reversal makes them meet, so it has no linear coefficient. Of such points the band comes nearest to the edge at the zone-boundary point k = (0.5, 0, 0.5), 41 meV lower, near which its branches part by 2αk, with α of 0.42 eV Å roughly along [0 3 −1], 0.06 roughly along [2 1 0], and next to nothing at right angles to both.", "Spins at the conduction edge: the band's two branches lie 32 meV apart, with their spins along [0 0 1]. The edge is a valley away from the k-points at which time reversal makes them meet, so it has no linear coefficient."]}, "run_times": {"this_property": ["r²SCAN+SOC single point with band energies (10 atoms, 50 k-points, with a search for the band edges over many further k-points): 16 s on 16 vCPUs (Intel Xeon)."]}}